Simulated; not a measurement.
{"formula": "Sr2AgAuAs2", "space_group": "P-6m2", "property": "Mössbauer parameters", "of": {"nucleus": "197Au"}, "method": {"name": "r²SCAN+rVV10", "program": "dft", "known_error": "Those of linear gold(I) were 11 to 38% too small, and those of square-planar gold(III) up to 1.9 mm/s off, most of all where the measured one is near zero."}, "notes": ["Spin–orbit coupling is left out, which can move the gradients at and beside Au. In our tests it moved some heavy elements' by next to nothing, and Bi's in Bi₂Se₃ by over half.", "The line was fitted to shifts from −1.47 to +2.45 mm/s, so one outside that range may be further off."], "values": {"sites": {"Au": {"isomer_shift_mm_per_s": null, "quadrupole_splitting_mm_per_s": 4.67, "Vzz_1e21_V_per_m2": 44.1, "asymmetry": 0, "Vzz_axis": "along c"}}}, "structure": {"cell": {"a": 4.493, "c": 8.368}, "sites": [["Sr", "2g", 0, 0, 0.2505], ["Ag", "1c", "1/3", "2/3", 0], ["Au", "1f", "2/3", "1/3", 0.5], ["As", "1d", "1/3", "2/3", 0.5], ["As", "1e", "2/3", "1/3", 0]], "relaxed_in": "r²SCAN+rVV10", "starting_structure": "a calculated one from the Open Quantum Materials Database"}, "ground_state": {"method": "r²SCAN+rVV10", "program": "dft", "energy_above_hull_meV_per_atom": 1, "magnetic_order": "none"}, "notes_on_the_results": {"notes": ["The parameters are for atoms at rest. Velocities are for the γ ray of 77.3 keV. The splitting has the sign of eQVzz, for the ground level's tabulated quadrupole moment Q of +547 mb (Stone, IAEA, INDC(NDS)-0833, 2021).", "At Au the isomer shift comes out as +3.21 mm/s.", "By Löwdin's projections in the DFT code, Au's d orbitals hold 9.65 electrons, and dxy + dx²−y² − (dxz + dyz)/2 − dz² is −0.05, with z along the axis of Vzz. These counts move charge from anions to cations, so they compare only between sites with like neighbours, and to about 0.03 electron. A positive imbalance makes Vzz more positive, but uneven p orbitals, which aren't counted, often outweigh it.", "The isomer shift is against a source in Pt, from the density at the nucleus by a straight line that is fitted to the measured shifts of 12 sites. It misses those by nearly a fifth of their range, so the shift isn't given as a value."]}, "run_times": {"this_property": ["r²SCAN+rVV10 single point with electric field gradients (6 atoms, 3,240 k-points): 76 s on 4 vCPUs (Intel Xeon).", "r²SCAN+rVV10 single point with electric field gradients on a coarser k-mesh as a check (6 atoms, 1,568 k-points): 55 s on 4 vCPUs (Intel Xeon).", "r²SCAN+rVV10 single point (6 atoms, 726 k-points): 22 s on 4 vCPUs (AMD EPYC).", "Together these used 10 vCPU-minutes."]}}